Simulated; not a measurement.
{"formula": "SeF", "space_group": "P1", "property": "relaxed structure and formation energy", "method": {"name": "r²SCAN+rVV10", "program": "dft", "known_error": "On crystals of molecules or chains in our tests, it missed measured formation enthalpies by 0.07 eV per atom and volumes by 3% on average; but in 131 F-rich crystals, r²SCAN+rVV10, mostly without a U, made every volume smaller than the measured one, by 6% on average. Its competing phases and elements may have used any of our builds. Put on one zero, their energies agreed within 0.13 meV per atom in nine of ten, but about one magnetic run in fifty ended in another state."}, "notes": ["DFT took every step of the relaxation. No distortion of lower symmetry was looked for, except any that an order of spins or orbitals brings, so the crystal may be unstable against one.", "The hull is built from a list of measured and predicted phases of these elements, in the same method. Most of those were relaxed by a learned potential and then loosely by DFT, which in a few left the potential's cell as it was.", "A label such as Se1 counts that element's sites, in the structure's order.", "The formation energy is relative to trigonal Se and F₂ molecules.", "The gap of a halide in r²SCAN+rVV10 is typically 25 to 35% too narrow, by our tests."], "caution": "Some of these results are doubtful; see the notes after them.", "structure": {"cell": {"a": 4.804, "b": 5.07, "c": 7.655, "alpha": 99.57, "beta": 88.65, "gamma": 112.57}, "sites": [["Se", "1a", 0, 0, 0], ["Se", "1a", 0.1944, 0.5827, 0.5298], ["Se", "1a", 0.4647, 0.389, 0.3238], ["Se", "1a", 0.7128, 0.2199, 0.511], ["F", "1a", 0.3394, 0.1681, 0.8889], ["F", "1a", 0.6199, 0.874, 0.0803], ["F", "1a", 0.8264, 0.8786, 0.7907], ["F", "1a", 0.975, 0.3341, 0.0314]], "relaxed_in": "r²SCAN+rVV10", "before_relaxation": {"source": "a calculated one from the Alexandria database", "space_group": "P1", "cell": {"a": 4.931, "b": 5.45, "c": 8.28, "alpha": 99.95, "beta": 90.27, "gamma": 113.66}, "sites": [["Se", "1a", 0, 0, 0], ["Se", "1a", 0.1491, 0.5336, 0.5215], ["Se", "1a", 0.4203, 0.3734, 0.3256], ["Se", "1a", 0.6631, 0.1965, 0.4931], ["F", "1a", 0.3299, 0.1626, 0.8939], ["F", "1a", 0.6369, 0.8641, 0.0866], ["F", "1a", 0.8046, 0.8601, 0.8035], ["F", "1a", 0.9597, 0.3094, 0.0235]]}}, "values": {"formation_energy_eV_per_atom": -1.095, "energy_above_hull_meV_per_atom": 52, "cohesive_energy_eV_per_atom": 2.89, "band_gap_eV": 1.68, "gap_is_direct": false, "least_direct_gap_eV": 1.78, "density_g_per_cm3": 3.84, "volume_Å3_per_atom": 21.2, "magnetic_order": "none", "dimensions_of_bonding": 1, "is_polar": true, "nearest_neighbours_Å": {"Se–F": 1.72, "Se–Se": 2.33}, "neighbours": {"Se1": "4 F at 1.72 to 1.82 Å", "Se2, Se3 and Se4": "2 Se at 2.33 to 2.35 Å (100 to 104° apart)", "F1, F2, F3 and F4": "1 Se at 1.72 to 1.82 Å"}, "lowest_mixture_of_other_formulas": [{"formula": "SeF4", "space_group": "P2_12_12_1", "share_of_atoms": 0.625, "formation_energy_eV_per_atom": -1.834, "structure_is_from": "the Materials Project"}, {"formula": "Se", "share_of_atoms": 0.375}], "energy_above_that_mixture_meV_per_atom": 52}, "notes_on_the_results": {"notes": ["The strongest bonds, judged by their lengths, form chains and separate SeF₄ groups, and the shortest contact between those is F–F at 2.92 Å. That joins two of one kind of part, and not parts of different kinds.", "Started from a learned potential's guess instead, DFT relaxes the crystal into another form, which isn't clearly lower.", "Another structure of this formula, one from Alexandria in space group P1 too but with its atoms arranged differently, lies 19 meV per atom below the crystal. That structure has a formation energy of −1.113 eV per atom and 20.4 Å³ per atom, and is listed with 8 atoms in its primitive cell. On its own mesh of k-points, that structure's gap is 2.0 eV in r²SCAN+rVV10.", "No moments survive from a start with parallel spins.", "The band gap is indirect, from a point near k = (0.26, −0.61, 0.32) to the zone-boundary point k = (0.5, 0, −0.5). The least direct gap lies at the zone-boundary point k = (0.5, 0, −0.5). Here k is in the reciprocal axes of the conventional cell."]}, "run_times": {"relaxation_and_ground_state": ["The learned potential PET-MAD, first guess at the structure, which DFT may not use (8 atoms): 14 s on 4 vCPUs (AMD EPYC).", "r²SCAN+rVV10 single point, 2 runs (8 atoms, spin-polarised): 25 s (48 k-points) and 29 s (64 k-points) on 4 vCPUs (AMD EPYC).", "r²SCAN+rVV10 relaxation, 7 runs (8 atoms): from 7 s (72 k-points, 2 steps) to 37 s (252 k-points, 10 steps) on 16 vCPUs (AMD EPYC), summing to 2.0 min.", "r²SCAN+rVV10 single point with band energies (8 atoms, 75 k-points, bands at 204 k-points): 15 s on 16 vCPUs (AMD EPYC).", "r²SCAN+rVV10 single point with band energies, 5 runs (8 atoms, 75 k-points): from 13 s (bands at 15 k-points) to 19 s (bands at 45 k-points) on 4 vCPUs (AMD EPYC), summing to 77 s.", "Together these used 45 vCPU-minutes."]}}